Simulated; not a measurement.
{"formula": "Ti2CrMnIr2Al2", "space_group": "P-4m2", "property": "altermagnetism and spin splitting", "method": {"name": "r²SCAN", "program": "dft", "known_error": "Its classing of a given order agreed with a second analysis for all 137 antiferromagnets in our tests, so it is as sure as the calculated order and structure."}, "notes": ["In the calculated order, spins are opposed in half of the Cr–Cr pairs at 4.27 Å and in all at 6.03 Å. The real crystal's pattern can be another.", "The values leave out spin–orbit coupling.", "The remaining notes are on the crystal's structure and ground state.", "r²SCAN can choose the wrong magnetic order, or give one to a crystal that really has none."], "caution": "The crystal's structure or ground state is in some doubt; see the notes after the results.", "structure": {"cell": {"a": 4.266, "c": 6.089}, "sites": [["Ti", "2g", 0, 0.5, 0.2638], ["Cr", "1a", 0, 0, 0], ["Mn", "1c", 0.5, 0.5, 0.5], ["Ir", "1b", 0.5, 0.5, 0], ["Ir", "1d", 0, 0, 0.5], ["Al", "2g", 0, 0.5, 0.7405]], "relaxed_in": "r²SCAN", "starting_structure": "a calculated one from the Open Quantum Materials Database"}, "values": {"is_altermagnet": false, "largest_spin_moment_within_a_sphere_μB": 3.12}, "ground_state": {"method": "r²SCAN", "program": "dft", "energy_above_hull_meV_per_atom": 0, "magnetic_order": "antiferromagnetic"}, "notes_on_the_results": {"notes": ["It isn't an altermagnet, since a translation takes one spin's atoms to the other's, which makes the two spins' bands the same at every k-point. None of the orders that were searched is one.", "The remaining notes are on the crystal's structure and ground state.", "Calculated moments can open a gap as narrow as this crystal's in one that is really a metal, as r²SCAN's do in TaSe₂, though a real gap may also be wider."]}}